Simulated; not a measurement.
{"molecule": "NbCl2", "what": "The cross section and rate for the ionisation of niobium dichloride by electrons, with its polarisability, in the gas", "formula": "Cl2Nb", "about": "Each species is calculated as one molecule in vacuum, in its lowest form found. Molecules are chosen to fill series, and some have never been made.", "series": ["The ions of MCl2, in the gas", "The ions of NbX2, in the gas", "The ions of NbFₙCl2, in the gas", "The ions of NbF₂₋ₙClₙ, in the gas", "The ions of NbClₙ, in the gas"], "method": {"structure": "The lowest form found of the neutral, a quartet, from starts that the learned potential OrbMol-v2 proposed. It was relaxed in ωB97X-D3(BJ), in PySCF.", "cross_section": "The binary-encounter-Bethe (BEB) model of Kim and Rudd (Phys. Rev. A 50, 3954), a formula with no fitted constant, on the binding and kinetic energies of Hartree–Fock orbitals from PySCF 2.15.1. Those are in def2-TZVP. The level with the largest share (99%) of the orbital that ωB97X-D3(BJ)'s ion lacks is moved to ωB97M-V's vertical ionisation energy, as is any that lies above that, and the others keep Hartree–Fock's energies, which are often too deep. The rates depend strongly on those levels, so they're rougher than the peak. It's the total over all the ions that a collision gives, but leaves out excitation followed by autoionisation. Orbitals of like energies are listed together. Atoms beyond Ne have that basis uncontracted, and SBKJC core potentials, after Huo and Kim (Chem. Phys. Lett. 319, 576). Ionisation from those cores is left out.", "on_G₀W₀'s_levels": "The same sum, on ωB97X-D3(BJ)'s orbitals in that basis, with their binding energies from PySCF's G₀W₀ (density-fitted, by analytic continuation), and with no level moved. Each estimates a band of the photoelectron spectrum, without spin–orbit coupling, though beyond about 20 eV a real band often breaks up into satellites. Levels that DFT puts deeper than 40 eV only keep DFT's energies, and are marked so. A level's make-up is Löwdin's, in the free atoms' orbitals. Each spin has levels of its own, which only roughly stand for the ion's multiplets.", "dipole_and_polarisability": "ωB97M-V without its VV10 term, in PySCF, with all electrons in x2c-TZVPPall and diffuse functions. The polarisability is the electronic part alone, from the dipole in small static fields."}, "checks_against_measurements": ["On 1 measured peak cross section of a transition metal's compound, BEB on Hartree–Fock's levels is off by 0.30 Å² (2.0%), but that is too few to judge. BEB on G₀W₀'s levels is off by 9.7%.", "The rates, and the cross sections away from the peak, aren't checked.", "On 23 measured first photoelectron bands of transition metals' compounds (mostly closed shells), G₀W₀ is off by a mean of 0.25 eV (2.6%) and at most 0.7 eV, which passes the limit of 5% that was set beforehand. Their deeper levels aren't checked.", "On 16 measured polarisabilities (of hydrides, halides, three metallocenes and OsO4), ωB97M-V is off by a mean of 0.31 Å³ (3.6%), which passes the limit of 6% that was set beforehand, as do its trends. It had no case like this one, so this counts as unchecked."], "vertical_ionisation_energy_eV": {"ωB97M-V": 8.22, "PBE0-D3(BJ)": 8.33, "r²SCAN-D4": 8.46, "B2GP-PLYP-D3(BJ)": 8.3, "CCSD(T)": 8.41}, "Hartree–Fock_orbitals_[binding_eV,kinetic_eV,electrons]": [[9.4, 28.3, 1, "moved to the ionisation energy"], [10.7, 45.5, 2], [12.7, 23.0, 5], [13.0, 22.0, 1], [13.0, 23.4, 2], [13.2, 24.6, 2], [14.7, 24.8, 1], [15.1, 27.5, 1], [28.7, 16.6, 2], [29.3, 15.0, 2], [43.9, 46.6, 2], [45.8, 44.3, 1], [48.8, 44.8, 3], [74.4, 31.1, 1], [77.6, 30.5, 1]], "BEB_cross_section_Å²": {"10 eV": 0.206, "12 eV": 0.543, "15 eV": 2.01, "20 eV": 4.85, "30 eV": 8.18, "50 eV": 10.6, "70 eV": 11.0, "100 eV": 10.5, "200 eV": 8.17, "500 eV": 4.72, "1000 eV": 2.84}, "its_peak": {"eV": 68, "Å²": 11.0}, "BEB_rate_coefficient_for_Maxwellian_electrons_m³_per_s": {"kT = 2 eV": {"value": 3.8e-16, "with_the_methods'_highest_and_lowest_ionisation_energies": [3.4e-16, 3.8e-16]}, "kT = 3 eV": {"value": 2.8e-15, "with_the_methods'_highest_and_lowest_ionisation_energies": [2.7e-15, 2.8e-15]}, "kT = 5 eV": {"value": 1.7e-14, "with_the_methods'_highest_and_lowest_ionisation_energies": [1.7e-14, 1.7e-14]}, "kT = 10 eV": {"value": 8.4e-14, "with_the_methods'_highest_and_lowest_ionisation_energies": [8.3e-14, 8.4e-14]}}, "on_G₀W₀'s_levels": {"G₀W₀_levels_[binding_eV,kinetic_eV,electrons,make-up]": [[8.5, 27.9, 1, "47% Nb 4d, 41% Nb 5s"], [8.8, 45.3, 2, "96% Nb 4d"], [12.0, 22.7, 4, "98% Cl 3p"], [12.2, 25.8, 2, "97% Cl 3p"], [12.5, 23.6, 4, "84% Cl 3p"], [13.9, 26.3, 2, "77% Cl 3p"], [24.4, 16.6, 2, "98% Cl 3s"], [24.9, 15.2, 2, "84% Cl 3s"], [40.6, 46.1, 2, "100% Nb 4p", "DFT's"], [42.0, 44.4, 1, "97% Nb 4p", "DFT's"], [43.0, 45.1, 3, "99% Nb 4p", "DFT's"], [66.5, 31.2, 1, "99% Nb 4s", "DFT's"], [68.1, 31.0, 1, "99% Nb 4s", "DFT's"]], "BEB_cross_section_Å²": {"10 eV": 0.331, "12 eV": 0.831, "15 eV": 2.84, "20 eV": 5.94, "30 eV": 9.57, "50 eV": 12.1, "70 eV": 12.4, "100 eV": 11.8, "200 eV": 9.07, "500 eV": 5.2, "1000 eV": 3.12}, "its_peak": {"eV": 66, "Å²": 12.4}, "BEB_rate_coefficient_for_Maxwellian_electrons_m³_per_s": {"kT = 2 eV": 5.4e-16, "kT = 3 eV": 3.8e-15, "kT = 5 eV": 2.2e-14, "kT = 10 eV": 1e-13}, "agreement": "Its first level, at 8.51 eV, is 4% above ωB97M-V's vertical ionisation energy. Its peak is 13% above that on Hartree–Fock's levels, and its rate at kT = 3 eV is 36% above theirs."}, "in_ωB97M-V": {"dipole_moment_D": 0.76, "mean_polarisability_Å³": 11.2}, "atoms_in_ωB97X-D3(BJ)_Å": "Nb 0.000 0.000 0.000; Cl 2.216 0.103 0.597; Cl -2.029 0.488 -0.962", "run_times": ["ωB97X-D3(BJ) relaxations of a neutral species, with its vibrations, and its single points in four functionals and with spin–orbit coupling, and its ions at that structure, its Hartree–Fock orbitals and its dipole in small fields, in PySCF (3 atoms): 534 s on 4 vCPUs (AMD EPYC).", "ωB97X-D3(BJ) single points of a neutral and its cation, with the neutral's Hartree–Fock orbitals and G0W0 levels, in PySCF (3 atoms): 36 s on 4 vCPUs (AMD EPYC)."]}